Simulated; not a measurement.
{"formula": "HoHg3", "space_group": "P6_3/mmc", "property": "Bader charges", "method": {"name": "r²SCAN, with Bader's analysis of the density", "program": "our DFT code", "known_error": "In our tests on ten compounds of lanthanides with 4f in the core, our DFT code's charge on the lanthanide was 0.03 to 0.08 e higher than VASP's, and no other element's differed by more."}, "notes": ["A Bader charge is not an oxidation state: in a salt it's usually smaller, and in an alloy it also counts how the atoms share the space.", "Our own script averages the atoms' charges, and gives any maximum of the density on a bond between two like atoms of a non-metal or metalloid to those atoms.", "Electrons between the atoms, as in an electride, count as an atom's unless the density has a maximum there.", "The values leave out spin–orbit coupling.", "The remaining notes are on the crystal's structure and ground state.", "Ho is calculated as trivalent, with its 4f electrons held in the core, so their moment and levels are left out. Its PAW file is pslibrary's, regenerated with an added f projector that was set by agreement with VASP.", "The ground state's values with spin–orbit coupling are our DFT code's without it, plus the changes that VASP finds in r²SCAN, since our DFT code can't add it with our PAW files that hold 4f electrons in the core."], "values": {"mean_charges_e": {"Ho": 1.65, "Hg": -0.55}, "mean_basin_volumes_Å3": {"Ho": 16.8, "Hg": 25.1}}, "structure": {"cell": {"a": 6.568, "c": 4.922}, "sites": [["Ho", "2c", "1/3", "2/3", 0.25], ["Hg", "6h", 0.8335, 0.667, 0.25]], "relaxed_in": "r²SCAN", "starting_structure": "a calculated one from the Materials Project"}, "ground_state": {"method": "r²SCAN", "program": "our DFT code", "energy_above_hull_meV_per_atom": 0, "magnetic_order_without_4f_moments": "none"}, "run_times": {"this_property": ["Our DFT code, r²SCAN single point with Bader charges (8 atoms, 640 k-points): 21 s on 4 vCPUs (AMD EPYC)."]}}